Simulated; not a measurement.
{"formula": "CdC2O4·3H2O", "space_group": "P-1", "property": "electric field gradients and quadrupole couplings", "method": {"name": "r²SCAN+rVV10", "program": "dft", "known_error": "In our tests on 74 crystals, 83 quadrupole couplings of various elements lay typically 10% from the measured ones, and within 25% four times in five, though small ones can be far off."}, "notes": ["The gradients are for atoms at rest. Vzz is the tensor's principal value of largest size. A coupling is the size of eQVzz/h, for the isotope's tabulated quadrupole moment Q (Stone, IAEA, INDC(NDS)-0833, 2021). A site's number counts its element's sites in the structure's order.", "Our tests had no ²H. Where water or a CH₃, NH₃ or NH₄ group turns, a measured coupling is an average, and can be far smaller.", "The remaining notes are on the crystal's structure and ground state.", "The gap in r²SCAN+rVV10 is typically 20 to 30% too narrow, by our tests."], "caution": "Some of these results are doubtful; see the notes after them.", "structure": {"cell": {"a": 5.98, "b": 6.501, "c": 8.352, "alpha": 74.54, "beta": 73.57, "gamma": 80.73}, "sites": [["Cd", "2i", 0.0497, 0.2978, 0.2049], ["H", "2i", 0.0379, 0.8887, 0.1444], ["H", "2i", 0.2404, 0.0094, 0.5678], ["H", "2i", 0.2815, 0.9023, 0.1683], ["H", "2i", 0.388, 0.7619, 0.4148], ["H", "2i", 0.3968, 0.8386, 0.6808], ["H", "2i", 0.3986, 0.3041, 0.7219], ["C", "2i", 0.0593, 0.3961, 0.5486], ["C", "2i", 0.4325, 0.584, 0.9414], ["O", "2i", 0.0875, 0.3937, 0.6928], ["O", "2i", 0.1183, 0.2424, 0.4771], ["O", "2i", 0.1581, 0.9867, 0.1135], ["O", "2i", 0.2214, 0.5566, 0.9622], ["O", "2i", 0.2867, 0.8552, 0.6087], ["O", "2i", 0.4318, 0.7231, 0.3035], ["O", "2i", 0.459, 0.2673, 0.164]], "relaxed_in": "r²SCAN+rVV10", "starting_structure": "a measured one from the Crystallography Open Database"}, "values": {"sites": {"Cd": {"Vzz_1e21_V_per_m2": 3.26, "asymmetry": 0.45}, "H1": {"Vzz_1e21_V_per_m2": 3.96, "asymmetry": 0.09, "isotope": "2H", "quadrupole_coupling_size_MHz": 0.273, "highest_NQR_line_MHz": 0.211}, "H2": {"Vzz_1e21_V_per_m2": 3.01, "asymmetry": 0.1, "isotope": "2H", "quadrupole_coupling_size_MHz": 0.208, "highest_NQR_line_MHz": 0.161}, "H3": {"Vzz_1e21_V_per_m2": 3.01, "asymmetry": 0.12, "isotope": "2H", "quadrupole_coupling_size_MHz": 0.208, "highest_NQR_line_MHz": 0.162}, "H4": {"Vzz_1e21_V_per_m2": 3.39, "asymmetry": 0.14, "isotope": "2H", "quadrupole_coupling_size_MHz": 0.234, "highest_NQR_line_MHz": 0.184}, "H5": {"Vzz_1e21_V_per_m2": 3.13, "asymmetry": 0.1, "isotope": "2H", "quadrupole_coupling_size_MHz": 0.216, "highest_NQR_line_MHz": 0.167}, "H6": {"Vzz_1e21_V_per_m2": 3.86, "asymmetry": 0.12, "isotope": "2H", "quadrupole_coupling_size_MHz": 0.267, "highest_NQR_line_MHz": 0.208}, "C1": {"Vzz_1e21_V_per_m2": 3.77, "asymmetry": 0.29}, "C2": {"Vzz_1e21_V_per_m2": 3.73, "asymmetry": 0.32}, "O1": {"Vzz_1e21_V_per_m2": -11.2, "asymmetry": 0.69, "Vzz_axis": "at 89° to its shortest bond (to C)", "isotope": "17O", "quadrupole_coupling_size_MHz": 6.92, "highest_NQR_line_MHz": 1.93}, "O2": {"Vzz_1e21_V_per_m2": -11.0, "asymmetry": 0.66, "Vzz_axis": "at 90° to its shortest bond (to C)", "isotope": "17O", "quadrupole_coupling_size_MHz": 6.79, "highest_NQR_line_MHz": 1.9}, "O3": {"Vzz_1e21_V_per_m2": -12.9, "asymmetry": 0.8, "Vzz_axis": "at 84° to the line to its nearest atom, an H", "isotope": "17O", "quadrupole_coupling_size_MHz": 7.96, "highest_NQR_line_MHz": 2.18}, "O4": {"Vzz_1e21_V_per_m2": -10.7, "asymmetry": 0.82, "Vzz_axis": "at 89° to its shortest bond (to C)", "isotope": "17O", "quadrupole_coupling_size_MHz": 6.6, "highest_NQR_line_MHz": 1.8}, "O5": {"Vzz_1e21_V_per_m2": -10.2, "asymmetry": 0.98, "isotope": "17O", "quadrupole_coupling_size_MHz": 6.34, "highest_NQR_line_MHz": 1.68}, "O6": {"Vzz_1e21_V_per_m2": -13.6, "asymmetry": 0.79, "Vzz_axis": "at 88° to the line to its nearest atom, an H", "isotope": "17O", "quadrupole_coupling_size_MHz": 8.45, "highest_NQR_line_MHz": 2.31}, "O7": {"Vzz_1e21_V_per_m2": -11.3, "asymmetry": 0.57, "Vzz_axis": "at 88° to its shortest bond (to C)", "isotope": "17O", "quadrupole_coupling_size_MHz": 6.99, "highest_NQR_line_MHz": 1.98}}}, "ground_state": {"method": "r²SCAN+rVV10", "program": "dft", "energy_above_hull_meV_per_atom": 37, "magnetic_order": "none"}, "notes_on_the_results": {"notes": ["By Löwdin's projections, O3's p orbital along the axis of Vzz holds 1.94 electrons, and the two across it 1.59 each on average; O6's p orbital along the axis of Vzz holds 1.94 electrons, and the two across it 1.57 each on average; O7's p orbital along the axis of Vzz holds 1.80 electrons, and the two across it 1.52 each on average. These counts move charge from anions to cations, so they compare only between sites with like neighbours, and to about 0.03 electron. In our tests such counts followed large changes of a gradient, but not always those of about 10%.", "Where the asymmetry is near 1, Vzz's sign and axis say little.", "The remaining notes are on the crystal's structure and ground state.", "Its volume ends 5% smaller than in the measured structure from which it began. The calculation leaves out thermal and zero-point expansion.", "The crystal's relaxation began in space group P1 with 32 atoms in the primitive cell, and ended within 0.03 Å of the higher symmetry of space group P-1."]}, "run_times": {"this_property": ["r²SCAN+rVV10 single point with electric field gradients (32 atoms, 140 k-points): 18 s on 16 vCPUs (AMD EPYC).", "r²SCAN+rVV10 single point (32 atoms, 140 k-points): 34 s on 16 vCPUs (Intel Xeon).", "Together these used 14 vCPU-minutes."]}}